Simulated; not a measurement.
{"formula": "MnOSe", "space_group": "Pnma", "property": "electric field gradients and quadrupole couplings", "method": {"name": "r²SCAN+rVV10", "program": "dft", "known_error": "In our tests on 74 crystals, none a known magnet or with a U, 83 quadrupole couplings lay typically 10% from the measured ones, but small ones can be far off, and in four salts with nearly degenerate d orbitals Fe's Mössbauer splittings were mostly 1.6 to 3 times too large."}, "notes": ["The gradients are for atoms at rest. Vzz is the tensor's principal value of largest size. A coupling is the size of eQVzz/h, for the isotope's tabulated quadrupole moment Q (Stone, IAEA, INDC(NDS)-0833, 2021).", "The gradients are those of the magnetic state, whose order, uneven filling of the orbitals or slight distortion can give a site a gradient or an asymmetry that the structure's symmetry forbids. Where it makes a site's atoms differ, the largest is given. An NQR line leaves out the hyperfine field of that order, which would split it.", "The remaining notes are on the crystal's structure and ground state.", "Without a U, the gap in r²SCAN+rVV10 of a compound with moments on an open d shell can be several times too narrow.", "r²SCAN+rVV10 can choose the wrong magnetic order, or give one to a crystal that really has none."], "caution": "Some of these results are doubtful; see the notes after them.", "structure": {"cell": {"a": 5.494, "b": 3.168, "c": 10.77}, "sites": [["Mn", "4c", 0.2161, 0.25, 0.0003], ["O", "4c", 0.4161, 0.25, 0.5848], ["Se", "4c", 0.0784, 0.25, 0.3641]], "relaxed_in": "r²SCAN+rVV10", "starting_structure": "a calculated one from the Alexandria database"}, "values": {"sites": {"Mn": {"Vzz_1e21_V_per_m2": -1.31, "asymmetry": 0.86, "Vzz_axis": "along b", "isotope": "55Mn", "quadrupole_coupling_size_MHz": 10.5, "highest_NQR_line_MHz": 2.83}, "O": {"Vzz_1e21_V_per_m2": -3.23, "asymmetry": 0.16, "isotope": "17O", "quadrupole_coupling_size_MHz": 2.0, "highest_NQR_line_MHz": 0.598}, "Se": {"Vzz_1e21_V_per_m2": 8.52, "asymmetry": 0.63}}}, "ground_state": {"method": "r²SCAN+rVV10", "program": "dft", "energy_above_hull_meV_per_atom": 141, "magnetic_order": "antiferromagnetic"}, "notes_on_the_results": {"notes": ["By Löwdin's projections, Mn's d orbitals hold 5.27 electrons, and dxy + dx²−y² − (dxz + dyz)/2 − dz² is 0.00, with z along the axis of Vzz. These counts move charge from anions to cations, so they compare only between sites with like neighbours, and to about 0.03 electron. A positive imbalance makes Vzz more positive, but uneven p orbitals, which aren't counted, often outweigh it.", "Where the asymmetry is near 1, Vzz's sign and axis say little.", "The remaining notes are on the crystal's structure and ground state.", "In its magnetic order, a distortion strains the crystal by up to 0.3%, which is averaged out in the structure that is given."]}, "run_times": {"this_property": ["r²SCAN+rVV10 single point with electric field gradients (24 atoms, 108 k-points, spin-polarised): 52 s on 16 vCPUs (AMD EPYC).", "r²SCAN+rVV10 single point (24 atoms, 108 k-points, spin-polarised): 74 s on 16 vCPUs (AMD EPYC).", "Together these used 34 vCPU-minutes."]}}